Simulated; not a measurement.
{"material": "amorphous Al₀.₉Y₀.₁O₁.₅ on monolayer MoS₂", "family": "amorphous insulators on monolayer channels", "design": {"channel": "MoS2", "host": "Al", "guest": "Y", "share": 0.1, "nitrogen": 0}, "what": "one cell of amorphous Al₀.₉Y₀.₁O₁.₅", "formula": "Al43Y5O72", "method": "Quenched from the melt with the learned potential PET-MAD, which also gave the vibrations, and relaxed with its cell in r²SCAN (our DFT code). The gap with vibrations is from one snapshot, so its difference from the gap at rest is noisy. A gap is at Γ. It passes over one filled level for every 20 anions, and up to as many empty ones that are spread over fewer than ten atoms. Our DFT code is version 0.2.0, and VASP is version 6.6.1, in our patched build r10. PET-MAD gives forces in two ways, as the gradient of its energy and by a quicker direct prediction, which needn't agree with it. This cell was quenched with the gradient, and the glasses in the method's own check against measurements with the direct forces. The optical permittivity is from r²SCAN in VASP.", "check_against_measurements": {"summary": "This method failed its check, against 20 barriers for holes by photoemission on MoS₂ and WS₂ of one or more layers. A change of insulator was 1.31 eV off (root mean square), where 0.5 was allowed and predicting no change gives 1.28. The values were 1.0 eV off, and the worst, one each of TiO₂ and ZnO, 2.5 eV. Three changes of channel on silica were 0.95 eV off, against 0.57. Six conduction edges by internal photoemission were from 0.4 eV too low to 1.4 eV too high. These figures are from before hydrogen was tethered to the anions in the melt. The channel's gap, which the barrier for electrons subtracts, is unchecked, as are the density, the permittivity and the bonds.", "properties": {}}, "caveats": ["By our own rule, a cell is partly crystallised if its cations' strongest Bragg peak is over half a perfect crystal's. Glassy ones have 0.15 to 0.4 of it, and some lie between.", "The hybrid's gaps of these glasses can miss those of real films by about 2 eV either way. Silica's is 9.9 eV against a measured 8.9 (Afanas'ev and Stesmans, 2000)."], "quench_ps": 13.8, "partly_crystallised": false, "density_g_cm3": 3.188, "optical_permittivity_zz": 2.768, "gap_ev": {"r2scan": 4.388, "hse06": 5.462, "dielectric_dependent_pbe0": 7.309, "dielectric_dependent_pbe0_with_vibrations": 7.021}, "cations": {"Al": {"anions_around": 4.395, "median_bond_angstrom": 1.789}, "Y": {"anions_around": 6.4, "median_bond_angstrom": 2.32}}, "largest_force_left_ev_angstrom": 0.017, "structure_from_learned_potential": {"lattice_angstrom": [[11.296, 0.0, 0.0], [0.0, 11.296, 0.0], [0.0, 0.0, 11.296]], "sites_fractional": [["O", 0.0265, 0.906, 0.6664], ["O", 0.2467, 0.3386, 0.2322], ["O", 0.931, 0.5303, 0.1046], ["O", 0.3837, 0.0137, 0.0061], ["O", 0.8586, 0.4613, 0.4207], ["O", 0.8592, 0.7575, 0.7351], ["O", 0.9089, 0.0803, 0.3822], ["Al", 0.3463, 0.9679, 0.1517], ["Y", 0.8924, 0.0427, 0.5812], ["O", 0.8829, 0.231, 0.6502], ["O", 0.3234, 0.9445, 0.3126], ["O", 0.4996, 0.8049, 0.9031], ["O", 0.493, 0.4679, 0.6286], ["O", 0.9988, 0.8708, 0.2815], ["Al", 0.2636, 0.6463, 0.3807], ["O", 0.4206, 0.2418, 0.7906], ["Al", 0.4114, 0.0441, 0.3977], ["Al", 0.247, 0.7397, 0.7565], ["Y", 0.0525, 0.5006, 0.8034], ["Y", 0.1332, 0.4999, 0.1322], ["O", 0.2616, 0.1546, 0.6626], ["Al", 0.6004, 0.53, 0.9193], ["Al", 0.7766, 0.3417, 0.6738], ["Al", 0.7449, 0.784, 0.2221], ["Al", 0.8873, 0.1, 0.9784], ["Y", 0.573, 0.2064, 0.2026], ["Al", 0.6282, 0.2002, 0.4842], ["O", 0.2585, 0.2226, 0.9251], ["O", 0.7095, 0.2481, 0.3529], ["Al", 0.4168, 0.1099, 0.6674], ["Al", 0.4067, 0.8349, 0.5412], ["Al", 0.1164, 0.8349, 0.5474], ["O", 0.2512, 0.8358, 0.8859], ["O", 0.3047, 0.5638, 0.2527], ["Al", 0.8698, 0.3926, 0.0508], ["Y", 0.6384, 0.5173, 0.1876], ["Al", 0.9481, 0.6675, 0.0275], ["O", 0.8487, 0.7644, 0.0999], ["O", 0.7037, 0.0751, 0.5317], ["O", 0.1645, 0.7662, 0.3656], ["Al", 0.2154, 0.0901, 0.5286], ["O", 0.0623, 0.5652, 0.3275], ["Al", 0.1582, 0.9194, 0.2996], ["O", 0.7835, 0.3741, 0.1847], ["O", 0.7943, 0.8817, 0.5265], ["Al", 0.5637, 0.4424, 0.4908], ["O", 0.7474, 0.9218, 0.3008], ["O", 0.7713, 0.6318, 0.5788], ["O", 0.4316, 0.0278, 0.7972], ["Al", 0.5191, 0.7168, 0.771], ["Al", 0.2611, 0.2685, 0.7697], ["O", 0.8666, 0.0192, 0.1165], ["Al", 0.0331, 0.1679, 0.372], ["Al", 0.1428, 0.8255, 0.0138], ["O", 0.6664, 0.8677, 0.0821], ["O", 0.6766, 0.3487, 0.5518], ["O", 0.5017, 0.3862, 0.2082], ["O", 0.8156, 0.2417, 0.9852], ["Al", 0.4825, 0.7947, 0.3031], ["O", 0.9896, 0.3131, 0.3399], ["O", 0.5628, 0.6205, 0.0379], ["Al", 0.3678, 0.4251, 0.2817], ["Al", 0.016, 0.4537, 0.4259], ["O", 0.4376, 0.8338, 0.1547], ["O", 0.3841, 0.1249, 0.1941], ["O", 0.5519, 0.2056, 0.9954], ["O", 0.371, 0.6447, 0.7793], ["Al", 0.4139, 0.1503, 0.9257], ["Al", 0.0044, 0.7187, 0.3463], ["O", 0.2593, 0.806, 0.6149], ["O", 0.2463, 0.5651, 0.51], ["O", 0.9068, 0.6048, 0.8878], ["O", 0.1401, 0.9665, 0.4651], ["O", 0.2141, 0.4995, 0.9263], ["Al", 0.6809, 0.9471, 0.4434], ["O", 0.0336, 0.1096, 0.9475], ["O", 0.6471, 0.6244, 0.8032], ["Al", 0.8014, 0.6105, 0.7575], ["O", 0.8525, 0.4631, 0.7291], ["Al", 0.7715, 0.5873, 0.432], ["O", 0.1019, 0.6882, 0.7597], ["O", 0.6072, 0.7131, 0.2467], ["Al", 0.8061, 0.8993, 0.0203], ["O", 0.3788, 0.9999, 0.5495], ["O", 0.5325, 0.9022, 0.412], ["O", 0.6348, 0.5295, 0.3878], ["Al", 0.5224, 0.3355, 0.7185], ["O", 0.3955, 0.7305, 0.4156], ["Al", 0.8891, 0.9803, 0.2652], ["O", 0.8114, 0.9917, 0.8973], ["O", 0.5097, 0.7979, 0.6464], ["Al", 0.1011, 0.2404, 0.9349], ["O", 0.5118, 0.2154, 0.5992], ["Al", 0.2604, 0.1883, 0.2647], ["O", 0.1034, 0.6828, 0.0693], ["O", 0.0261, 0.3595, 0.004], ["O", 0.1975, 0.9095, 0.1333], ["O", 0.073, 0.1718, 0.528], ["O", 0.2854, 0.4167, 0.7109], ["O", 0.0524, 0.4196, 0.5724], ["O", 0.0972, 0.2933, 0.7763], ["Al", 0.3895, 0.914, 0.89], ["Al", 0.3424, 0.4674, 0.569], ["Al", 0.6738, 0.2825, 0.9349], ["Al", 0.8597, 0.759, 0.5803], ["O", 0.2973, 0.1618, 0.4157], ["Al", 0.0295, 0.2815, 0.633], ["O", 0.4838, 0.4464, 0.863], ["O", 0.996, 0.7365, 0.5072], ["Al", 0.8296, 0.3383, 0.327], ["O", 0.0026, 0.8345, 0.9401], ["O", 0.8348, 0.6903, 0.3294], ["O", 0.7028, 0.4339, 0.9857], ["Al", 0.3403, 0.5019, 0.8391], ["Al", 0.9958, 0.8088, 0.7879], ["O", 0.1278, 0.1031, 0.268], ["O", 0.5341, 0.1316, 0.3747], ["Al", 0.5462, 0.7765, 0.0549], ["O", 0.4171, 0.4106, 0.433], ["O", 0.6651, 0.3044, 0.7807]]}, "structure_after_r2scan": {"lattice_angstrom": [[11.16, 0.078, 0.011], [0.078, 11.552, -0.153], [0.011, -0.153, 11.142]], "sites_fractional": [["O", 0.025, 0.9087, 0.6682], ["O", 0.2453, 0.337, 0.2372], ["O", 0.9396, 0.5221, 0.0905], ["O", 0.3826, 0.0147, 0.0065], ["O", 0.8569, 0.4672, 0.4285], ["O", 0.8553, 0.7627, 0.7371], ["O", 0.9054, 0.0792, 0.3827], ["Al", 0.3461, 0.9673, 0.1519], ["Y", 0.8928, 0.046, 0.5879], ["O", 0.8836, 0.2352, 0.6535], ["O", 0.3236, 0.9438, 0.3137], ["O", 0.4984, 0.8072, 0.9005], ["O", 0.4948, 0.4665, 0.6302], ["O", 0.9998, 0.8678, 0.285], ["Al", 0.2679, 0.6461, 0.3833], ["O", 0.4207, 0.2421, 0.7928], ["Al", 0.4105, 0.0455, 0.3965], ["Al", 0.2489, 0.7432, 0.7519], ["Y", 0.0542, 0.5092, 0.7796], ["Y", 0.1386, 0.4951, 0.1264], ["O", 0.2585, 0.1582, 0.6651], ["Al", 0.599, 0.5287, 0.9169], ["Al", 0.7764, 0.3452, 0.6746], ["Al", 0.7491, 0.782, 0.2176], ["Al", 0.8826, 0.0957, 0.9755], ["Y", 0.567, 0.2055, 0.2019], ["Al", 0.6278, 0.1996, 0.4836], ["O", 0.2571, 0.219, 0.9281], ["O", 0.7023, 0.2525, 0.3494], ["Al", 0.4164, 0.1145, 0.6683], ["Al", 0.4109, 0.8397, 0.5383], ["Al", 0.1158, 0.8379, 0.5462], ["O", 0.251, 0.8386, 0.8838], ["O", 0.3066, 0.5597, 0.2537], ["Al", 0.88, 0.3806, 0.0634], ["Y", 0.6326, 0.5173, 0.1844], ["Al", 0.9519, 0.6576, 0.0244], ["O", 0.8616, 0.7582, 0.1028], ["O", 0.706, 0.0805, 0.5347], ["O", 0.1656, 0.7631, 0.368], ["Al", 0.2142, 0.0896, 0.5296], ["O", 0.061, 0.5632, 0.3296], ["Al", 0.1594, 0.9123, 0.3019], ["O", 0.7868, 0.3867, 0.1926], ["O", 0.793, 0.8891, 0.5279], ["Al", 0.5663, 0.4401, 0.4902], ["O", 0.7482, 0.9198, 0.2974], ["O", 0.7674, 0.6416, 0.5785], ["O", 0.4308, 0.0314, 0.7966], ["Al", 0.5176, 0.7144, 0.7702], ["Al", 0.2597, 0.2722, 0.7746], ["O", 0.8765, 0.0134, 0.1135], ["Al", 0.0262, 0.1687, 0.3717], ["Al", 0.1413, 0.8223, 0.0132], ["O", 0.6797, 0.8545, 0.0728], ["O", 0.678, 0.3466, 0.5503], ["O", 0.5002, 0.3838, 0.2051], ["O", 0.8132, 0.2397, 0.9934], ["Al", 0.4874, 0.7957, 0.3026], ["O", 0.9826, 0.3123, 0.3481], ["O", 0.5575, 0.6226, 0.0344], ["Al", 0.3667, 0.4227, 0.2823], ["Al", 0.0154, 0.454, 0.427], ["O", 0.4459, 0.8397, 0.1542], ["O", 0.382, 0.1223, 0.1987], ["O", 0.5512, 0.2042, 0.9957], ["O", 0.3684, 0.6432, 0.7797], ["Al", 0.4124, 0.1481, 0.926], ["Al", 0.0038, 0.7165, 0.3472], ["O", 0.2609, 0.8103, 0.6124], ["O", 0.2516, 0.5685, 0.5139], ["O", 0.9108, 0.6097, 0.8784], ["O", 0.1396, 0.9664, 0.4657], ["O", 0.2068, 0.4953, 0.9227], ["Al", 0.6811, 0.9549, 0.4412], ["O", 0.0244, 0.1091, 0.9229], ["O", 0.6448, 0.6219, 0.8021], ["Al", 0.8, 0.6161, 0.7514], ["O", 0.8501, 0.4694, 0.7205], ["Al", 0.7686, 0.5921, 0.4306], ["O", 0.1025, 0.6949, 0.7557], ["O", 0.6117, 0.7119, 0.2463], ["Al", 0.8252, 0.89, 0.0129], ["O", 0.3781, 0.003, 0.5501], ["O", 0.5347, 0.8979, 0.4184], ["O", 0.6327, 0.5285, 0.3882], ["Al", 0.5193, 0.3367, 0.7208], ["O", 0.3977, 0.7324, 0.4123], ["Al", 0.8913, 0.9774, 0.2647], ["O", 0.8062, 0.9881, 0.8959], ["O", 0.5061, 0.7961, 0.6488], ["Al", 0.0985, 0.2334, 0.9387], ["O", 0.5089, 0.2177, 0.5972], ["Al", 0.2556, 0.1897, 0.2668], ["O", 0.1069, 0.6812, 0.0621], ["O", 0.0344, 0.3332, 0.0408], ["O", 0.1975, 0.9055, 0.1344], ["O", 0.0715, 0.1714, 0.5284], ["O", 0.2851, 0.415, 0.7095], ["O", 0.0564, 0.4176, 0.575], ["O", 0.0948, 0.3005, 0.7827], ["Al", 0.3899, 0.9176, 0.8858], ["Al", 0.3435, 0.466, 0.5692], ["Al", 0.6718, 0.2843, 0.9381], ["Al", 0.8543, 0.7671, 0.5805], ["O", 0.297, 0.1612, 0.4178], ["Al", 0.0311, 0.2819, 0.635], ["O", 0.48, 0.4465, 0.8627], ["O", 0.9943, 0.74, 0.5097], ["Al", 0.8226, 0.3443, 0.3358], ["O", 0.9979, 0.8423, 0.9422], ["O", 0.8357, 0.6901, 0.3302], ["O", 0.6951, 0.4322, 0.9895], ["Al", 0.3369, 0.5049, 0.8386], ["Al", 0.9938, 0.8138, 0.7873], ["O", 0.1242, 0.107, 0.2663], ["O", 0.5428, 0.1166, 0.3724], ["Al", 0.5507, 0.7769, 0.0491], ["O", 0.4179, 0.4063, 0.4331], ["O", 0.6651, 0.3074, 0.782]]}, "run_times": ["r²SCAN and HSE06 on the channel in our DFT code, 2 runs (3 to 12 atoms): 8 to 30 s each on 16 vCPUs (AMD EPYC, Intel Xeon).", "melt and quench of the film with PET-MAD, 16 runs (142 atoms): 984 to 2,576 s each on 4 vCPUs (AMD EPYC, Intel Xeon).", "relaxation of the sheet on the film with PET-MAD and D3, 16 runs (178 atoms): 460 to 798 s each on 4 vCPUs (AMD EPYC, Intel Xeon).", "r²SCAN+rVV10 relaxation of the stack in our DFT code, 16 runs (178 atoms): 43 to 178 s each on 16 vCPUs (AMD EPYC, Intel Xeon).", "melt, quench and vibrations of the glass with PET-MAD, on its energy's gradient, 6 runs (120 atoms): 4,502 to 6,477 s each on 4 vCPUs (AMD EPYC).", "r²SCAN relaxation of the glass in our DFT code, 6 runs (120 atoms): 83 to 500 s each on 16 vCPUs (AMD EPYC, Intel Xeon).", "levels of the glass in our DFT code, once with HSE06 and twice with dielectric-dependent PBE0, 6 runs (120 atoms): 126 to 377 s each on 16 vCPUs (AMD EPYC, Intel Xeon)."]}